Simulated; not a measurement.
{"formula": "Rb2Pb(CO3)2", "space_group": "R-3m", "property": "refractive index and optical absorption", "method": {"name": "r²SCAN by independent particles, moved to HSE06's gap, without excitons, local fields, phonons or spin–orbit coupling", "program": "dft", "known_error": "In our tests on 54 crystals with direct gaps over 1.2 eV, it missed the refractive index measured below the gap by 3% on average, while Abbe numbers were about a quarter too high, and absorption near the edge was often only half the measured."}, "notes": ["Local fields, which are strong in a molecule or a molecular ion, would lower the index most along its bonds, and can halve the birefringence, though they hardly changed a carbonate's. If p, d or f levels of Pb form a band edge, spin–orbit coupling mixes them, which can brighten a weak or forbidden transition, though not one that parity forbids, and can shrink the spread between polarisations.", "The onsets share the error of HSE06's gap. In our tests on 56 compounds of Tl, Pb or Bi, HSE06 without spin–orbit coupling missed the measured gap by 0.5 eV on average, and was usually too wide.", "Coordinates of k are in the reciprocal axes of the conventional cell.", "The remaining notes are on the crystal's structure and ground state.", "The gap in r²SCAN is typically 20 to 30% too narrow, by our tests.", "With spin–orbit coupling a gap in r²SCAN is usually too narrow, so it needn't be nearer the real one than the gap without."], "caution": "Some of these results are doubtful; see the notes after them.", "structure": {"cell": {"a": 5.59, "c": 19.659}, "sites": [["Rb", "6c", 0, 0, 0.2055], ["Pb", "3a", 0, 0, 0], ["C", "6c", 0, 0, 0.4153], ["O", "18h", 0.1334, 0.8666, 0.5839]], "relaxed_in": "r²SCAN", "starting_structure": "a calculated one, made by putting other elements into a structure from the Materials Project or the Crystallography Open Database and relaxing it with the learned potential PET-OMat"}, "values": {"refractive_index_at_long_wavelengths": 1.72, "electronic_permittivity": 2.96, "refractive_index_at_589_nm": 1.75, "refractive_index_at_589_nm_by_polarisation": {"across c": 1.8, "along c": 1.63}, "birefringence_at_long_wavelengths": 0.152, "birefringence_at_589_nm": 0.168, "abbe_number": 35, "onset_of_direct_absorption_at_1_per_μm_eV": 5.17, "onset_above_band_gap_eV": 0.24, "onset_of_direct_absorption_at_10_per_μm_eV": 5.28, "direct_absorption_at_589_nm_per_μm": 0, "efficiency_of_an_ideal_solar_cell_0.5_μm_thick_by_direct_absorption_percent": 0.0}, "ground_state": {"method": "r²SCAN", "program": "dft", "energy_above_hull_meV_per_atom": 16, "magnetic_order": "none"}, "notes_on_the_results": {"notes": ["Every transition is moved up by 0.93 eV, which makes the least direct gap 5.09 eV, as in HSE06. The band gap in HSE06 is 4.93 eV, and without phonons nothing is absorbed between the two.", "The transition across r²SCAN's least direct gap, at the zone-boundary point k = (0.5, 0, 0.5), is weak: its Kane energy 2|p|²/m is 0.13 eV, as a mean over polarisations (0.20 across c and 0.00 along c). That is summed over the 2 transitions within about 0.03 eV of the lowest. The first transition at that point whose mean Kane energy is 1 eV or more lies 0.12 eV higher.", "Some polarisation reaches 1 per μm at 5.16 eV, and at 5.45 eV all of them do, a spread of 0.30 eV. By axis, it is first reached at 5.16 eV across c and 5.45 eV along c.", "Up to 12 eV, the mean ε₂, smoothed by 0.1 eV, has peaks of 2.5 at 5.6 eV, 2.8 at 7.6 eV, 3.1 at 8.9 eV and 2.2 at 11.5 eV.", "Spin–orbit coupling, which is left out, narrows the least direct gap by 0.36 eV, and may move the onsets by as much."]}, "run_times": {"this_property": ["HSE06 single point with band energies (11 atoms, 36 k-points, bands at 2 k-points): 6 s on 16 vCPUs (AMD EPYC).", "r²SCAN single point with independent-particle optics (11 atoms, 108 k-points, 75 bands, k·p interpolation between the k-points): 14 s on 4 vCPUs (AMD EPYC).", "r²SCAN single point with independent-particle optics (11 atoms, 108 k-points, 1 k-point for the optics, 21 empty bands): 11 s on 4 vCPUs (Intel Xeon).", "Together these used 3.3 vCPU-minutes."]}}